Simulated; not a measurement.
{"title": "Co-reactant's ligand exchange, on α-cristobalite SiO₂(101) with 4.9 single silanols per nm²: first Ga(NMe₂)₃ monomer binds at O–H and loses NMe₂ as HNMe₂; and in this step NH₃ replaces the grafted group's NMe₂ with NH₂, releasing HNMe₂", "sort": "co-reactant's ligand exchange", "process": "Steps of this sort occur in a co-reactant's half-cycle of atomic layer deposition. These molecules and this surface are one of many combinations that were calculated for comparison, and need not be a working process.", "equation": "O–Ga(NMe₂)₂* + NH₃ → O–Ga(NH₂)(NMe₂)* + HNMe₂", "notation": "A star marks what is bound to the surface. The atoms before a grafted atom count the surface's hydrogens that its ligands have taken, and it may be bonded to more. NMe₂ is dimethylamido.", "surface": "α-cristobalite SiO₂(101) with 4.9 single silanols per nm², carrying the product of O–H* + Ga(NMe₂)₃ → O–Ga(NMe₂)₂* + HNMe₂. Its Ga atom is bonded to one O and one OH of the face's own", "molecules": ["Ga(NMe₂)₃, tris(dimethylamido)gallium", "NH₃, ammonia", "HNMe₂, dimethylamine"], "series": [{"series": "on several surfaces: first Ga(NMe₂)₃ monomer binds at X–H and loses NMe₂ as HNMe₂; and in this step NH₃ replaces the grafted group's NMe₂ with NH₂, releasing HNMe₂", "what_changes": "the surface", "here": "α-cristobalite SiO₂(101) with 4.9 single silanols per nm²"}, {"series": "on α-cristobalite SiO₂(101) with 4.9 single silanols per nm²: first M(NMe₂)₃ binds at O–H and loses NMe₂ as HNMe₂; and in this step NH₃ replaces the grafted group's NMe₂ with NH₂, releasing HNMe₂", "what_changes": "the central atom M", "here": "Ga"}, {"series": "on α-cristobalite SiO₂(101) with 4.9 single silanols per nm²: first GaL₃ binds at O–H and loses L as HL; and in this step NH₃ replaces the grafted group's L with NH₂, releasing HL", "what_changes": "the ligand L", "here": "NMe₂"}, {"series": "on α-cristobalite SiO₂(101) with 4.9 single silanols per nm²: first Ga(NMe₂)₃ monomer binds at O–H and loses NMe₂ as HNMe₂; and in this step HY replaces the grafted group's NMe₂ with Y, releasing HNMe₂", "what_changes": "the molecule HY", "here": "NH₃"}], "method": {"slab": "The slab was cut from the bulk crystal, with two sheets of tetrahedra. Its lowest layers are held at the bulk's places, and their cut bonds are capped with H. Its top was annealed with the learned potential PET-MAD-S 1.6, and r²SCAN+rVV10 then chose among several forms. The cell has r²SCAN+rVV10's own lattice constants. For this record DFT relaxed all but the 40 held atoms of the slab's 130 (GaSi₃₂C₄H₂₇N₂O₆₄), in a periodic cell of 12.86 by 12.86 Å at 99° (1.63 nm²) that is 25 Å high. Any DFT that went into making the slab beforehand, as for its lattice constants, was done in our DFT code, another plane-wave PAW code.", "dft": "Plane-wave PAW DFT in VASP 6.6.1, with a cutoff of 500 eV, the Γ point alone, Gaussian smearing of 0.01 eV and a dipole correction. Each gas is one molecule in a box, at the same cutoff. The PAW datasets are VASP's C_GW_new, Ga_d, H_GW, N_GW_new, O_GW_new and Si, whose projectors are applied in real space on slabs. Structures were converged on r²SCAN+rVV10's own forces, to 0.03 eV/Å unless a doubt says otherwise, by our optimiser, in which a learned potential only chooses the next point. Each energy is then a single point from a fresh start, with its total moment held at a whole number. Where a closed shell on a slab had orbitals that polarise easily, or a narrow gap, a start with opposed moments was tried too, and a triplet if that won, if the gap was narrow or, in r²SCAN+rVV10, if one atom had filled and empty levels close together. A molecule with a small gap was tried at other total moments. Other methods began from r²SCAN+rVV10's moments, and on a slab kept an open shell's total. The lowest state is given, and that search can miss a lower one. The values in HSE06-D3(BJ), rev-vdW-DF2 and RPBE are such single points on r²SCAN+rVV10's structures, and not those methods' own minima or saddles. RPBE has no dispersion term, so can put a state that dispersion binds, as it does a large adsorbed molecule, far too high. Short launches in RPBE start each run, seed its spins, and print the charges of r²SCAN+rVV10's orbitals, which they then hold still. Their energies and forces, of which VASP can warn, aren't used.", "search": "Paths were searched with the potential PET-MAD (PET-MAD-S 1.6, learned from r²SCAN without spin), with D3(BJ) added. From 6 choices of reacting atoms it relaxed 224 poses with the bonds half made, tried to climb from 32 of them to saddles, and drove the bonds from 20 other starts, and found 22 paths, repeats included. The choices were of these sorts: at the grafted Ga, with the molecule's hydrogen going straight to the NMe₂; at the grafted Ga, with the molecule's proton passed on by an OH bonded to one Si; at the grafted Ga, with the molecule's proton passed on by an OH bonded to one Ga and one Si. A second learned potential made 158 further searches for saddles and relaxed 200 poses of the adsorbed gas. 8 of the lowest paths were then tried in DFT. The record gives one that runs downhill from the gas if there is one, and otherwise the lowest, preferring those without side reactions. Each saddle has a negative curvature in DFT, and was followed down on both sides. A lower path, or another reaction altogether, may exist. Any barrier between the gas and the path's start wasn't searched for in DFT.", "clusters": "A value “on a cluster” is the slab's in HSE06-D3(BJ), plus the named method's less HSE06-D3(BJ)'s on C2H16GaN3O2Si, which is cut from each structure around the reacting atoms, with H on its 6 cut bonds. A gas is its own cluster. Those runs are PySCF's, all-electron and scalar-relativistic (X2C), with density fitting and no counterpoise correction. The functionals are in x2c-TZVPPall with added diffuse functions, and the VV10 and rVV10 terms are evaluated on densities that were converged without them. CCSD(T) is on restricted Hartree–Fock orbitals in x2c-TZVPPall, with a frozen core, and without the empty natural orbitals that MP2 and HSE06 hardly fill. MP2 adds those orbitals and the step to x2c-QZVPPall with diffuse functions, without extrapolating. Whatever the cluster leaves out, such as most of a molecule's binding by dispersion, stays the hybrid's. As a test of the cut, the change from r²SCAN+rVV10 to HSE06-D3(BJ) in the reaction energy differs by 0.06 eV between cluster and slab, or 9% of that value. In six other cases, ωB97M-V's values on a cluster lay a mean 0.07 eV (6%) from its values on the whole slab in our DFT code, mostly binding more, and 0.19 eV (25%) for one adsorption.", "zero_point_terms": "They are harmonic, from the vibrations of 19 atoms at and around the reacting bonds, with all the others held. Each is for r²SCAN+rVV10's own states, and needn't suit a method whose value is between others. DFT's are from central differences of 0.03 Å, which soften the turning of an X–H, so that a free H₂'s or HF's reads up to about 200i cm⁻¹. "}, "known_errors": ["This sort of step missed our check against measurements. Against 4 measured apparent activation energies, of silanes with silica's OH and of water with Al–CH₃, with zero-point terms added, r²SCAN+rVV10 was off by 0.27 eV on average (31% of their mean size), and too low in 2. On the same structures the error was 0.26 eV (30%) in HSE06-D3(BJ), 0.28 eV (33%) in rev-vdW-DF2, 0.48 eV (56%) in RPBE. Of 5 differences over 0.3 eV between those cases, r²SCAN+rVV10 had the right sign in 3, and was off by 0.45 eV (55%) on average. One reference was measured in supercritical CO₂, and one is our slope through two measured rates. No barrier of a metal precursor, or on a nitride, was checked. As a rough test of energies, one molecule's ligand exchanges in r²SCAN+rVV10 released this share of a whole cycle's measured heat, which includes the film's condensation: 72% for Al₂O₃. These checks, and any counts of repeated searches, are from calculations in our DFT code, another code. On our DFT code's structures for 81 cases, VASP's barriers and energies differed from that code's by a mean 0.016 eV in r²SCAN+rVV10 (1.4% of their mean size), by 0.009 eV or less in HSE06-D3(BJ) and RPBE (under 1%), and by 0.031 eV in rev-vdW-DF2 (3%). In the 38 quickest of 64 cases that were repeated whole, r²SCAN+rVV10's values differed by a median 0.013 eV (1%). But three of those searches ended with another path or site, and had values up to fourfold, or 1.5 eV, apart.", "In 97 random steps of this kind, searched with one potential, a second search with twice the tries found a path more than 0.1 eV lower, or one with no barrier, in 16, where barriers averaged 0.9 eV. Three slower ones hadn't ended, and neither search can find a mechanism that wasn't among its routes.", "In our DFT code, a finer k-mesh moved barriers and reaction energies by under 0.01 eV on average (under 1%), and by 0.17 eV at most.", "Energies are electronic ones, extrapolated to no smearing, with no zero-point, thermal or entropy terms and no spin–orbit coupling. They hold for this slab and coverage, and the slab's size wasn't varied for this case."], "doubts": ["Some of these results are doubtful; see the notes after them."], "reacting_bonds": {"site_and_mechanism": "at the grafted Ga, with the molecule's proton passed on by an OH bonded to one Ga and one Si", "bonds_to_form": ["Ga112–N131", "H132–O104", "H108–N114"], "bonds_to_break": ["N131–H132", "O104–H108"], "bonds_free_to_break_or_stay": ["Ga112–N114"]}, "outcome": "One saddle was found on the path. The path's largest rise is from the path's end to the products apart.", "values": [{"quantity": "barrier, for a later part of the step", "definition": "The energy of the saddle less that of the adsorbed complex. The path itself starts 0.08 eV above the latter, and no barrier between those two was calculated.", "eV": {"r²SCAN+rVV10": 0.12, "CCSD(T) on a cluster": 0.21, "HSE06-D3(BJ)": 0.15, "rev-vdW-DF2": 0.08, "RPBE": 0.14, "ωB97M-V on a cluster": 0.22}, "agreement": "The slab's 3 methods with dispersion span 0.07 eV, or 58% of r²SCAN+rVV10's value.", "zero_point_term_to_add_eV": {"r²SCAN+rVV10": -0.03}}, {"quantity": "saddle's energy from the gas, for a later part of the step", "definition": "The energy of the saddle less that of the reactants apart. It's negative where the saddle lies below the gas's level.", "eV": {"r²SCAN+rVV10": -0.73, "CCSD(T) on a cluster": -0.65, "HSE06-D3(BJ)": -0.73, "rev-vdW-DF2": -0.69, "RPBE": -0.4, "ωB97M-V on a cluster": -0.64}, "agreement": "The slab's 3 methods with dispersion agree on the sign, and span 0.04 eV, or 5% of r²SCAN+rVV10's value. RPBE, without dispersion, has the same sign as r²SCAN+rVV10.", "zero_point_term_to_add_eV": {"r²SCAN+rVV10": 0.1}}, {"quantity": "reverse barrier, for a part of the step", "definition": "The energy of the saddle less that of the path's end.", "eV": {"r²SCAN+rVV10": 0.17, "CCSD(T) on a cluster": 0.23, "HSE06-D3(BJ)": 0.19, "rev-vdW-DF2": 0.14, "RPBE": 0.23, "ωB97M-V on a cluster": 0.23}, "agreement": "The slab's 3 methods with dispersion span 0.05 eV, or 29% of r²SCAN+rVV10's value.", "zero_point_term_to_add_eV": {"r²SCAN+rVV10": -0.04}}, {"quantity": "largest rise", "definition": "Each method's own largest rise from one state to a later one, between the reactants and the products, among the states that it calculated. In r²SCAN+rVV10 it's from the path's end to the products apart.", "eV": {"r²SCAN+rVV10": 1.51, "CCSD(T) on a cluster": 1.46, "HSE06-D3(BJ)": 1.37, "rev-vdW-DF2": 1.34, "RPBE": 0.61, "ωB97M-V on a cluster": 1.42}, "agreement": "The slab's 3 methods with dispersion span 0.17 eV, or 11% of r²SCAN+rVV10's value.", "zero_point_term_to_add_eV": {"r²SCAN+rVV10": -0.09}}, {"quantity": "adsorption energy", "definition": "The energy of the adsorbed complex less that of the reactants apart. It's negative where the gas binds. The value includes a change of the surface's own, in which O104–Ga112 parted. Only places near the reacting sites were searched.", "eV": {"r²SCAN+rVV10": -0.85, "CCSD(T) on a cluster": -0.85, "HSE06-D3(BJ)": -0.88, "rev-vdW-DF2": -0.78, "RPBE": -0.54, "ωB97M-V on a cluster": -0.86}, "agreement": "The slab's 3 methods with dispersion agree on the sign, and span 0.10 eV, or 12% of r²SCAN+rVV10's value. RPBE, without dispersion, has the same sign as r²SCAN+rVV10.", "zero_point_term_to_add_eV": {"r²SCAN+rVV10": 0.13}}, {"quantity": "reaction energy", "definition": "The energy of the products apart less that of the reactants apart. It's negative where the step releases energy. The surface after was relaxed from this path's end, and may not be in its lowest form.", "eV": {"r²SCAN+rVV10": 0.61, "CCSD(T) on a cluster": 0.58, "HSE06-D3(BJ)": 0.45, "rev-vdW-DF2": 0.5, "RPBE": -0.02, "ωB97M-V on a cluster": 0.56}, "agreement": "The slab's 3 methods with dispersion agree on the sign, and span 0.16 eV, or 26% of r²SCAN+rVV10's value.", "zero_point_term_to_add_eV": {"r²SCAN+rVV10": 0.04}}, {"quantity": "reaction energy to the lowest product found", "definition": "The same equation's energy, to the lowest product of a separate search over sites and conformers, which a learned potential proposed and DFT relaxed. No path to that product was calculated. This case's series take this value. Its route or site, before it relaxed: at the grafted Ga, with the molecule's proton passed on by an OH bonded to one Si. In it O105 is bonded to H132 and Si82; Ga112 is bonded to O98, N131, N123 and O104; N131 is bonded to H134, H133 and Ga112; H132 is bonded to O105.", "eV": {"r²SCAN+rVV10": 0.02, "HSE06-D3(BJ)": -0.01, "rev-vdW-DF2": 0.04, "RPBE": -0.25}, "agreement": "The slab's 3 methods with dispersion lie on both sides of zero, and span 0.05 eV."}, {"quantity": "reaction energy before anything leaves", "definition": "The energy of the path's end less that of the reactants apart.", "eV": {"r²SCAN+rVV10": -0.9, "CCSD(T) on a cluster": -0.88, "HSE06-D3(BJ)": -0.93, "rev-vdW-DF2": -0.83, "RPBE": -0.63, "ωB97M-V on a cluster": -0.87}, "agreement": "The slab's 3 methods with dispersion agree on the sign, and span 0.10 eV, or 11% of r²SCAN+rVV10's value. RPBE, without dispersion, has the same sign as r²SCAN+rVV10.", "zero_point_term_to_add_eV": {"r²SCAN+rVV10": 0.13}}, {"quantity": "desorption energy of what leaves", "definition": "The energy of the products apart less that of the path's end. It includes the surface's relaxation afterwards, and no barrier to it was searched for.", "eV": {"r²SCAN+rVV10": 1.51, "CCSD(T) on a cluster": 1.46, "HSE06-D3(BJ)": 1.37, "rev-vdW-DF2": 1.34, "RPBE": 0.61, "ωB97M-V on a cluster": 1.42}, "agreement": "The slab's 3 methods with dispersion agree on the sign, and span 0.17 eV, or 11% of r²SCAN+rVV10's value. RPBE, without dispersion, has the same sign as r²SCAN+rVV10.", "zero_point_term_to_add_eV": {"r²SCAN+rVV10": -0.09}}], "notes": ["No rate is given, since the barrier or the vibrations that were calculated don't support one.", "HSE06-D3(BJ)'s exact exchange is on VASP's coarser grid (PRECFOCK = Fast). "], "states": {"about": "All of these are r²SCAN+rVV10's, unless a key names another method. An atom's number is its place in the cell, and a bonded neighbour is any atom within about 1.3 times the sum of the covalent radii, which at a saddle can be a mere contact. Energies count from the surface before the step, with any arriving gas far away. An imaginary wavenumber is from DFT's curvature along a direction that the optimiser's model gave, so its size is roughly a lower limit. Stiff vibrations are the harmonic ones above 1300 cm⁻¹, of the atoms around the reacting bonds alone. A slab's gap and edges are those of the whole thin slab at its k-points, surface states and underside included, so they aren't the material's own. Where a molecule has no bound empty level, its LUMO is a state of its box. The dipole is the whole cell's, and is positive where its positive end is on top. Bader's charges are from VASP's smooth valence density, in basins that critic2 found, and in tests lay up to 0.23 e from those of our DFT code (about 6% of Si's, and 10% of H's). ", "in_order": [{"state": "the surface before the step", "is": "a minimum", "lengths_Å": {"H108–N114": 3.85, "O104–H108": 0.98, "Ga112–N114": 1.88}, "bonded_neighbours_Å": {"O104": "H108 0.98, Si81 1.68, Ga112 2.08", "H108": "O104 0.98", "Ga112": "O98 1.82, O104 2.08, N114 1.88, N123 1.89", "N114": "C115 1.46, C113 1.47, Ga112 1.88"}, "bader_charges_e": {"O104": -1.46, "H108": 0.69, "Ga112": 1.75, "N114": -1.24}, "gap_eV": {"r²SCAN+rVV10": 4.44, "HSE06-D3(BJ)": 5.3}, "band_edges_from_the_vacuum_eV": {"r²SCAN+rVV10": {"highest_filled": -5.57, "lowest_empty": -1.13}, "HSE06-D3(BJ)": {"highest_filled": -6.24, "lowest_empty": -0.94}}, "dipole_e_Å": 0.43}, {"state": "the arriving gas", "is": "a molecule of NH₃", "lengths_Å": {"N131–H132": 1.01}, "stiff_vibrations_per_cm": [1663, 1665, 3449, 3570, 3574], "bonded_neighbours_Å": {"N131": "H133 1.01, H132 1.01, H134 1.01", "H132": "N131 1.01"}, "bader_charges_e": {"N131": -1.23, "H132": 0.41}, "homo_lumo_gap_eV": {"r²SCAN+rVV10": 6.21, "HSE06-D3(BJ)": 6.75}}, {"state": "the adsorbed complex", "is": "a minimum off the path, the lowest that was found with the gas whole, which may lie at another site", "energy_eV": -0.85, "lengths_Å": {"N131–H132": 1.03, "N131–Ga112": 2.04, "H132–Ga112": 2.53}, "bonded_neighbours_Å": {"Ga112": "O98 1.82, N123 1.84, N114 1.93, N131 2.04", "N131": "H134 1.01, H133 1.02, H132 1.03, Ga112 2.04", "H132": "N131 1.03"}, "bader_charges_e": {"Ga112": 1.75, "N131": -1.38, "H132": 0.53, "sum over the atoms from the gas": 0.15}, "gap_eV": {"r²SCAN+rVV10": 3.5, "HSE06-D3(BJ)": 4.25}, "dipole_e_Å": 0.52, "other_bonds_since_the_reactants": "O104–Ga112 parted"}, {"state": "the path's start", "is": "a minimum", "energy_eV": -0.77, "lengths_Å": {"Ga112–N131": 1.97, "H132–O104": 1.63, "H108–N114": 1.08, "N131–H132": 1.07, "O104–H108": 1.56, "Ga112–N114": 2.0}, "other_bonds_since_the_reactants": "O104–Ga112 parted"}, {"state": "the saddle", "is": "a saddle", "energy_eV": -0.73, "lengths_Å": {"Ga112–N131": 1.93, "H132–O104": 1.34, "H108–N114": 1.03, "N131–H132": 1.18, "O104–H108": 2.08, "Ga112–N114": 2.03}, "angles_deg": {"H132–N131–Ga112": 101, "N114–Ga112–N131": 96, "N131–H132–O104": 168, "H108–O104–H132": 86, "O104–H108–N114": 131, "Ga112–N114–H108": 103}, "bonded_neighbours_Å": {"O104": "Si81 1.57", "H108": "N114 1.03", "Ga112": "N123 1.84, N131 1.93, N114 2.03, O98 1.84", "N114": "H108 1.03, C115 1.48, C113 1.48, Ga112 2.03", "N131": "H134 1.01, H133 1.01, H132 1.18, Ga112 1.93", "H132": "N131 1.18"}, "bader_charges_e": {"O104": -1.53, "H108": 0.5, "Ga112": 1.74, "N114": -1.22, "N131": -1.38, "H132": 0.59}, "gap_eV": {"r²SCAN+rVV10": 3.92, "HSE06-D3(BJ)": 4.7}, "dipole_e_Å": 0.82, "other_bonds_since_the_reactants": "O104–Ga112 parted"}, {"state": "the path's end", "is": "a minimum", "energy_eV": -0.9, "lengths_Å": {"Ga112–N131": 1.88, "H132–O104": 1.03, "H108–N114": 1.02, "N131–H132": 1.59, "O104–H108": 3.3, "Ga112–N114": 2.07}, "bonded_neighbours_Å": {"O104": "H132 1.03, Si81 1.59", "H108": "N114 1.02", "Ga112": "N123 1.84, N131 1.88, N114 2.07, O98 1.87", "N114": "H108 1.02, C113 1.48, C115 1.48, Ga112 2.07", "N131": "H134 1.02, H133 1.02, Ga112 1.88", "H132": "O104 1.03"}, "bader_charges_e": {"O104": -1.53, "H108": 0.48, "Ga112": 1.73, "N114": -1.22, "N131": -1.38, "H132": 0.67}, "gap_eV": {"r²SCAN+rVV10": 3.61, "HSE06-D3(BJ)": 4.37}, "dipole_e_Å": 0.68, "other_bonds_since_the_reactants": "O104–Ga112 parted"}, {"state": "the surface after the step", "is": "a minimum", "lengths_Å": {"Ga112–N131": 1.84, "H132–O104": 1.0, "N131–H132": 1.71}, "stiff_vibrations_per_cm": [1576, 3002, 3370, 3531], "bonded_neighbours_Å": {"O104": "H132 1.00, Si81 1.59", "Ga112": "N123 1.79, N131 1.84, O98 1.82", "N131": "H134 1.02, H133 1.02, Ga112 1.84", "H132": "O104 1.00"}, "bader_charges_e": {"O104": -1.53, "Ga112": 1.67, "N131": -1.4, "H132": 0.7}, "gap_eV": {"r²SCAN+rVV10": 4.08, "HSE06-D3(BJ)": 4.9}, "band_edges_from_the_vacuum_eV": {"r²SCAN+rVV10": {"highest_filled": -5.5, "lowest_empty": -1.42}, "HSE06-D3(BJ)": {"highest_filled": -6.13, "lowest_empty": -1.22}}, "dipole_e_Å": 0.3, "other_bonds_since_the_reactants": "O104–Ga112 parted"}, {"state": "the leaving gas", "is": "a molecule of C₂H₇N", "lengths_Å": {"H108–N114": 1.01}, "bonded_neighbours_Å": {"H108": "N114 1.01", "N114": "H108 1.01, C113 1.45, C115 1.45"}, "bader_charges_e": {"H108": 0.39, "N114": -1.13}, "homo_lumo_gap_eV": {"r²SCAN+rVV10": 5.13, "HSE06-D3(BJ)": 5.61}}]}, "structures": {"about": "Positions in Å of the reacting groups and the atoms that hold them, with the vacuum along +z. The slab is periodic in its plane, so two bonded atoms may be printed a cell apart. The minima and saddles are r²SCAN+rVV10's.", "the path's start": "Si81 5.02 12.29 12.87; O98 1.31 11.53 13.81; O104 4.85 11.59 14.26; H108 4.00 12.15 15.45; Ga112 1.89 10.97 15.46; C113 3.75 11.75 17.48; N114 3.24 12.26 16.20; C115 2.86 13.67 16.32; H116 2.96 11.75 18.23; H117 4.13 10.73 17.36; H118 4.58 12.37 17.83; H119 2.67 14.09 15.33; H120 3.67 14.23 16.79; H121 1.95 13.77 16.92; N123 0.53 10.61 16.64; N131 3.26 9.61 15.03; H132 4.06 10.22 14.66; H133 2.95 9.04 14.25; H134 3.62 8.98 15.74", "the saddle": "Si81 5.01 12.32 12.90; O98 1.29 11.49 13.80; O104 4.78 11.73 14.34; H108 3.39 12.65 15.58; Ga112 1.83 10.74 15.40; C113 3.69 11.75 17.37; N114 2.78 12.28 16.33; C115 1.87 13.29 16.89; H116 3.11 11.13 18.07; H117 4.48 11.17 16.90; H118 4.14 12.58 17.93; H119 1.27 13.74 16.10; H120 2.43 14.07 17.40; H121 1.21 12.79 17.61; N123 0.47 10.09 16.46; N131 3.42 9.74 15.00; H132 4.15 10.59 14.65; H133 3.28 9.12 14.21; H134 3.85 9.17 15.72", "the path's end": "Si81 5.05 12.31 12.86; O98 1.24 11.48 13.75; O104 4.98 11.77 14.36; H108 2.24 13.18 15.55; Ga112 1.66 10.71 15.40; C113 3.10 12.51 17.28; N114 1.98 12.54 16.31; C115 0.74 13.05 16.92; H116 2.88 11.77 18.05; H117 4.02 12.24 16.75; H118 3.22 13.49 17.75; H119 -0.04 13.11 16.17; H120 0.90 14.05 17.35; H121 0.42 12.35 17.70; N123 0.24 9.90 16.24; N131 3.38 9.97 15.39; H132 4.36 11.03 14.71; H133 3.49 9.15 14.81; H134 3.73 9.71 16.31"}, "notes_on_the_results": {"doubts": ["At the path's start O104–H108 parted already. No saddle was located for that, and one may lie higher.", "One of the potential's lowest adsorbed complexes reacted as DFT relaxed it, by this step or another, so there may be a way with no barrier, or a deeper well before the saddle.", "This path's product lies 0.6 eV above the lowest that was found in r²SCAN+rVV10, so the rise to it is this path's alone, and the step's may be far lower."]}, "run_times": ["search for the lowest product with the learned potential PET-MAD and D3(BJ), 2 runs (134 to 140 atoms): 461 to 688 s each on 16 vCPUs (AMD EPYC, Intel Xeon).", "first guesses at the step's saddles with the learned potential PET-MAD and D3(BJ), 2 runs (134 to 140 atoms): 631 to 781 s each on 16 vCPUs (AMD EPYC).", "relaxations with a learned potential, and not DFT, 3 runs (124 to 134 atoms): 30 to 49 s each on one shared H100.", "checks of the proposed structures with the learned potential PET-MAD and D3(BJ), 3 runs (134 to 140 atoms): 88 to 497 s each on 8 vCPUs (AMD EPYC, Intel Xeon).", "search for the step's paths with the learned potential PET-MAD and D3(BJ) (134 atoms): 6,431 s on 16 vCPUs (Intel Xeon).", "searches for saddles and their ends with a learned potential, and not DFT, 3 runs (134 atoms): 12 to 332 s each on one shared H100.", "single points of a molecule or a capped cluster in HSE06-D3(BJ), ωB97M-V, r²SCAN+rVV10, in a triple-zeta basis, in PySCF, 7 runs (4 to 25 atoms): 7 to 234 s each on 8 vCPUs (Intel Xeon).", "CCSD(T) of a molecule or a capped cluster in a triple-zeta basis, with MP2 in a quadruple-zeta one, in PySCF, 5 runs (15 to 25 atoms): 222 to 1,824 s each on 16 vCPUs (AMD EPYC, Intel Xeon).", "CCSD(T) of a molecule or a capped cluster in a triple-zeta basis, with MP2 in a quadruple-zeta one, in PySCF, 2 runs (4 to 10 atoms): 7 to 18 s each on 8 vCPUs (Intel Xeon)."]}